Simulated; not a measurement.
{"formula": "Cs4PtTe", "space_group": "P4/mmm", "property": "refractive index and optical absorption", "method": {"name": "r²SCAN with spin–orbit coupling, by independent particles, with the shift that would give HSE06's gap without the coupling, and without excitons, local fields or phonons", "program": "dft", "known_error": "In our tests it missed 15 measured gaps of compounds of Tl, Pb or Bi by 0.4 eV on average, mostly too low, and eight refractive indices were 4% too high."}, "notes": ["Each transition is smeared by 0.1 eV, which limits how well an onset is placed.", "The onsets share the error of HSE06's gap. In our tests on nine compounds of Pd, Pt or Ir without moments, none an oxide, fluoride or chloride, HSE06 missed the measured gap by 0.3 eV on average, either way.", "The remaining notes are on the crystal's structure and ground state.", "In an intermetallic compound, boride, carbide or silicide of a transition metal, the gap in r²SCAN can be too wide as well as too narrow.", "With spin–orbit coupling a gap in r²SCAN is usually too narrow, so it needn't be nearer the real one than the gap without."], "caution": "Some of these results are doubtful; see the notes after them.", "values": {"refractive_index_at_long_wavelengths": 2.08, "electronic_permittivity": 4.33, "refractive_index_at_589_nm": 2.33, "refractive_index_at_589_nm_by_polarisation": {"across c": 2.34, "along c": 2.31}, "birefringence_at_long_wavelengths": 0.003, "birefringence_at_589_nm": 0.027, "abbe_number": null, "onset_of_direct_absorption_at_1_per_μm_eV": 2.14, "onset_above_band_gap_eV": 0.41, "onset_of_direct_absorption_at_10_per_μm_eV": 3.09, "direct_absorption_at_589_nm_per_μm": 0.93, "efficiency_of_an_ideal_solar_cell_0.5_μm_thick_by_direct_absorption_percent": 17.1}, "structure": {"cell": {"a": 6.01, "c": 8.647}, "sites": [["Cs", "4i", 0, 0.5, 0.2307], ["Pt", "1a", 0, 0, 0], ["Te", "1d", 0.5, 0.5, 0.5]], "relaxed_in": "r²SCAN", "starting_structure": "a calculated one from the Open Quantum Materials Database"}, "ground_state": {"method": "r²SCAN", "program": "dft", "energy_above_hull_meV_per_atom": 37, "magnetic_order": "none"}, "notes_on_the_results": {"notes": ["Every transition is moved up by 0.70 eV, which without the coupling would make the least direct gap 2.27 eV, as in HSE06. The coupling narrows r²SCAN's least direct gap by 0.40 eV, to 1.18 eV, which the shift makes 1.87 eV. It narrows r²SCAN's band gap by 0.40 eV, and the same change turns the 2.13 eV in HSE06 into 1.73 eV.", "Some polarisation reaches 1 per μm at 2.02 eV, and at 2.41 eV all of them do, a spread of 0.40 eV. By axis, it is first reached at 2.02 eV across c and 2.41 eV along c.", "Up to 9 eV, the mean ε₂, smoothed by 0.1 eV, has peaks of 1.4 at 2.7 eV, 5.5 at 4.0 eV and 3.5 at 5.9 eV.", "Light of 589 nm lies above the direct gap, so the index there is the real part of a complex one, which we haven't tested and which can change fast with the wavelength. The mean index rises by 0.2643 from 656 to 486 nm, for an Abbe number of 5.0, which doesn't count, since the crystal absorbs at or near those wavelengths.", "Sunlight (AM1.5G) offers 21.7 mA/cm² above the band gap of 1.73 eV, of which a film 500 nm thick on a mirror, with no reflection at its front, absorbs 13.1 by direct transitions. With only the radiative loss of a perfect absorber with that gap, a film's efficiency would be 17.1%.", "Without the coupling, by the same functional and shift, absorption would reach 1 per μm at 2.45 eV, which is 0.32 eV above its band gap of 2.13 eV; the spread between polarisations would be 0.41 eV; the index at 589 nm would be 2.27; a film's efficiency would be 12.0%.", "HSE06's own gap with the coupling is 1.86 eV, where this spectrum takes 1.73."]}, "run_times": {"this_property": ["r²SCAN single point (6 atoms, 108 k-points): 9 s on 4 vCPUs (Intel Xeon).", "HSE06 single point with band energies (6 atoms, 32 k-points, bands at 1 k-point): 10 s on 16 vCPUs (Intel Xeon).", "r²SCAN+SOC single point with band energies (6 atoms, 36 k-points, with a search for the band edges over many further k-points): 8 s on 16 vCPUs (Intel Xeon).", "r²SCAN+SOC single point with independent-particle optics (6 atoms, 64 k-points, 4,096-point k-mesh for the optics, 182 bands): 8.4 min on 16 vCPUs (Intel Xeon).", "r²SCAN single point with independent-particle optics (6 atoms, 64 k-points, 4,096-point k-mesh for the optics, 91 bands): 64 s on 16 vCPUs (Intel Xeon).", "r²SCAN single point with independent-particle optics (6 atoms, 64 k-points, 91 bands, k·p interpolation between the k-points): 41 s on 4 vCPUs (Intel Xeon).", "Together these used 2.7 vCPU-hours."]}}